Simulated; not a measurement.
{"formula": "Ca7NiIr2O12", "space_group": "R32", "property": "magnetic ground state among collinear orders", "method": {"name": "r²SCAN+U (U = 2.4 eV on Ni)", "program": "The DFT code, and the DFT code for spin–orbit coupling, in r²SCAN's locally collinear form", "known_error": "On oxides and halides with a U in our tests, it told rightly whether a magnet has a net moment or is an antiferromagnet in 158 of 184, missed measured ordered moments by 0.3 μB on average, and gave an order to 10 of 11 that really have none. Its competing phases and elements may have used any of our builds. Put on one zero, their energies agreed within 0.13 meV per atom in nine of ten, but about one magnetic run in fifty ended in another state."}, "notes": ["The moments are spins alone, and a site's is that within a sphere whose radius is about 0.4 of its atom's shortest bond. That holds only a third to three quarters of a 4d or 5d ion's spin.", "A label such as O1 counts that element's sites, in the structure's order.", "The values with spin–orbit coupling rest on a further run, with no atom moved and the spins started along c. All the others leave it out.", "The polarisation is averaged over about 0.1 eV.", "The ground state's two gaps alone don't show whether spin–orbit coupling has inverted the bands.", "The magnetic orders were compared without spin–orbit coupling, which is strong on Ir, and can change which is lowest."], "caution": "Some of these results are doubtful; see the notes after them.", "values": {"magnetic_order": "ferrimagnetic", "kind_of_order_is_decided_in_this_method": null, "net_moment_μB_per_formula_unit": 0.0, "site_moments_μB": {"Ni": 1.67, "Ir": -0.44, "O1": [0.02, -0.03], "O2": [-0.02, -0.08]}, "spin_polarisation_at_fermi_level_percent": 100, "whole_band_gap_of_the_insulating_spin_eV": 2.01, "with_spin_orbit": {"sizes_of_spin_moments_μB": {"Ni": 1.68, "Ir": 0.12}, "net_spin_moment_μB_per_formula_unit": 1.59}, "without_it_on_the_same_k_points": {"sizes_of_spin_moments_μB": {"Ni": 1.68, "Ir": 0.45}, "net_spin_moment_μB_per_formula_unit": 0.0}, "list_of_orders_from_another_structure_or_filling": [{"order": "the ground state's order (spins opposed in all of the Ir–Ni pairs at 2.74 Å and all at 5.42 Å)", "energy_meV_per_magnetic_atom": -26}, {"order": "spins opposed in all of the Ir–Ni pairs at 2.74 Å and 2/3 at 5.42 Å", "energy_meV_per_magnetic_atom": -16.7}, {"order": "spins opposed in all of the Ir–Ni pairs at 2.74 Å and 1/3 at 5.42 Å", "energy_meV_per_magnetic_atom": -12.0}, {"order": "spins opposed in all of the Ir–Ni pairs at 2.74 Å and none at 5.42 Å", "energy_meV_per_magnetic_atom": -8.1}, {"order": "parallel spins", "energy_meV_per_magnetic_atom": 0}]}, "structure": {"cell": {"a": 9.248, "c": 11.048}, "sites": [["Ca", "3a", 0, 0, 0], ["Ca", "9d", 0.6356, 0, 0], ["Ca", "9e", 0.3569, 0, 0.5], ["Ni", "3b", 0, 0, 0.5], ["Ir", "6c", 0, 0, 0.2516], ["O", "18f", 0.03, 0.1833, 0.636], ["O", "18f", 0.031, 0.8396, 0.1458]], "relaxed_in": "r²SCAN+U (U = 2.4 eV on Ni)", "starting_structure": "a calculated one from the Materials Project"}, "ground_state": {"method": "r²SCAN+U", "program": "The DFT code, and the DFT code for spin–orbit coupling, in r²SCAN's locally collinear form", "energy_above_hull_meV_per_atom": 54}, "notes_on_the_results": {"notes": ["By their coarse meshes of k-points, the list's energies can be several meV off.", "The runs in the list of orders had another structure, spin state or filling of the orbitals than the ground state, so their energies don't measure the coupling of its spins.", "Spins are opposed in all of the Ir–Ni pairs at 2.74 Å.", "This is the lowest state found from 15 collinear starts. The list's distances and energies, per Ni or Ir atom, are from rougher runs with fewer k-points, on the structure to which parallel spins first relaxed. With the two compared states relaxed and with the full k-points, this state lies 17.2 meV per Ni or Ir atom below parallel spins. The list leaves out further states, from +10.2 up.", "Parallel spins gain 18.6 meV per Ni or Ir atom on leaving the crystal's symmetry, under which the electrons share a degenerate level's orbitals equally. That comes from filling some of those orbitals rather than others, together with the distortion, and mostly from the filling if the atoms hardly move. The comparison of the orders allows for it.", "A distortion to a lower symmetry strains the crystal by up to 0.7% and shifts atoms by up to 0.05 Å, which is averaged out in the structure that is given. Before that averaging, Ir has 6 O at 1.99 to 2.05 Å; Ni has 6 O (2 at 2.15, 2 at 2.18 and 2 at 2.21 Å).", "The electrons with a U may settle in several states, and this is the lowest that a search found in this cell.", "It is a half-metal, with its gap in the spin of the negative moments.", "The crystal comes out as a metal with its U, which suits insulators: a U favours moments, and an order of charges or orbitals that would open a gap can be missed.", "That build's U acts on slightly different orbitals, and its runs started from the ground state's moments, but not from its filling of the orbitals. The run with the coupling has a gap of 0.28 eV, and the ground state has none without it, where one under 0.05 eV counts as none. With the coupling, single spins ended up to 42° from their starting order and axis, so its changes include that. The spins' common axis was held where it started, and another may be lower in energy. Of the run without the coupling, the DFT code warned, as it usually does for a metal with a U, that a state with another order of spins, orbitals or charges may be lower and have a gap.", "With spin–orbit coupling, Ir's spin density can point many ways within each atom, and r²SCAN has no unique form for that. The run with it takes the locally collinear form, which follows the spin's direction at each point. The gap and Ir's spin can depend strongly on that choice, and on the code. The projected form, which is the DFT code's default and takes only the spin along one axis, tends to give narrower gaps, and the multicollinear form wider ones. None is known to be the most accurate.", "The integral of the spin density's size, whatever its direction, is 3.85 μB per formula unit with the coupling and 3.87 without it."]}}